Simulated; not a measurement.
{"formula": "NbBO4", "space_group": "I-4", "property": "spin–orbit splittings at the band edges", "method": {"name": "r²SCAN with spin–orbit coupling", "program": "dft", "known_error": "In our tests on 11 semiconductors with no atom heavier than tellurium, r²SCAN's split-off energies were typically 5% under the measured ones (in Carrier and Wei, arXiv:cond-mat/0403409), while its gaps are usually too narrow, and its spin splittings have had only one test against measurement (Sakano et al., arXiv:1205.3005)."}, "notes": ["The bands, and so the gap, were made self-consistent with spin–orbit coupling, with no atom moved.", "Coordinates of k are in the reciprocal axes of the conventional cell.", "The remaining notes are on the crystal's structure and ground state.", "In a wide-gap oxide of Ti, V, Nb, Ta, Mo or W, the gap in r²SCAN is typically 0 to 15% below the measured edge of absorption, by our tests."], "values": {"r²SCAN_gap_without_the_coupling_eV": 4.96, "r²SCAN_gap_with_the_coupling_eV": 4.92, "valence_top_at": "Γ", "conduction_bottom_at": "near k = (0.22, 0.57, 0)", "valence_spin_splitting_meV": 0, "valence_spin_splitting_coefficient_α_eV_Å": "under 0.05", "conduction_spin_splitting_meV": 71}, "structure": {"cell": {"a": 5.292, "c": 7.581}, "sites": [["Nb", "2a", 0, 0, 0], ["B", "2c", 0, 0.5, 0.25], ["O", "8g", 0.0471, 0.2795, 0.139]], "relaxed_in": "r²SCAN", "starting_structure": "a calculated one from the Alexandria database"}, "ground_state": {"method": "r²SCAN", "program": "dft", "energy_above_hull_meV_per_atom": 161, "magnetic_order": "none"}, "notes_on_the_results": {"notes": ["Without the coupling, the valence edge at Γ has three levels within 101 meV. With it, the second pair of levels there lies 9.1 meV lower than the first, and the third 106 meV lower. The closest fit to one threefold level has a split-off energy of 14 meV. That doesn't count as a value, since unrelated levels can fit so small an energy by chance.", "Without the coupling, the conduction edge isn't a threefold level that lies clear of the other bands, so it gets no split-off energy.", "Spins at the valence edge: the band's two branches lie within 1 meV of each other. Near Γ they have no splitting that is linear in k, or one with a coefficient under 0.05 eV Å. The fit gives about 0.013, which is too small to be resolved here.", "Spins at the conduction edge: the band's two branches lie 71 meV apart. The edge is a valley away from the k-points at which time reversal makes them meet, so it has no linear coefficient. Of such points the band comes nearest to the edge at the zone-boundary point k = (0.5, 0.5, 0), 118 meV higher, near which its branches part by 2αk, with α of 0.17 eV Å across [2 3 0] and next to nothing along it.", "The remaining notes are on the crystal's structure and ground state.", "The crystal lies 161 meV per atom above another structure of this formula, a measured one (COD 9012847) in space group I4_1/amd."]}, "run_times": {"this_property": ["r²SCAN+SOC single point with band energies (6 atoms, 108 k-points, with a search for the band edges over many further k-points): 7 s on 16 vCPUs (AMD EPYC)."]}}